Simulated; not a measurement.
{"formula": "NiIr2", "space_group": "P-3m1", "property": "magnetocrystalline anisotropy and orbital moments", "method": {"name": "r²SCAN with spin–orbit coupling, in the projected form, by second variation, summed by tetrahedra", "program": "dft", "known_error": "On 20 ferromagnetic metals in our tests, given their measured structures and orders, it had the measured easy direction for 16 and the anisotropy constant within a factor of two for 10, but another order can reverse its sign. r²SCAN has no unique form for spins that can tilt. On 60 random magnets with small cells, in the DFT code but with smearing, older PAW data and coarser k-meshes, the spin–orbit part in its multicollinear form, which we trust less, differed from the projected form's by a median of 21%, and had the other sign for 6. In the projected form, second variation came within 10% of self-consistent runs for 56 of the 58 of those that had both."}, "notes": ["With so heavy an element, second variation can be a third off a self-consistent result.", "The anisotropy is for 0 K, and includes the dipolar energy. We haven't tested the orbital moments against measurements.", "The remaining notes are on the crystal's structure and ground state.", "r²SCAN can give a metal moments that are too large, or that the real one lacks, and can choose the wrong order."], "caution": "The crystal's structure or ground state is in some doubt; see the notes after the results.", "structure": {"cell": {"a": 2.68, "c": 6.362}, "sites": [["Ni", "1a", 0, 0, 0], ["Ir", "2d", "1/3", "2/3", 0.3243]], "relaxed_in": "r²SCAN", "starting_structure": "a calculated one from the Alexandria database"}, "values": {"anisotropy_constant_MJ_per_m3": 3.06, "anisotropy_energy_meV_per_magnetic_atom": 0.75, "easy_axis": "c", "direction_is_clear_of_the_k_point_error": true, "orbital_moments_μB": {"spins along c": {"Ni": 0.06, "Ir": 0.01}, "spins along a": {"Ni": 0.02, "Ir": 0.016}}}, "ground_state": {"method": "r²SCAN", "program": "dft", "energy_above_hull_meV_per_atom": 43, "magnetic_order": "antiferromagnetic", "kind_of_order_is_decided_in_this_method": false}, "notes_on_the_results": {"notes": ["In the calculated order, spins are parallel out to 5.36 Å, and opposed in all of the Ni–Ni pairs at 6.36 Å and in all at 6.90 Å. The real crystal's pattern can be another.", "Spin–orbit coupling is added to the collinear state by second variation. In r²SCAN the spin moments within atomic spheres are Ni ±0.66, Ir ±0.12 μB.", "The easy axis is c. Spins at right angles to it, along a, cost 0.75 meV per magnetic atom more, so K = 3.06 MJ/m³, to within about 0.20 from the k-points and how they are summed.", "In meV per magnetic atom, the energy along a less that along c is made of +0.79 from spin–orbit coupling in second variation with smearing, −0.02 from removing the smearing and −0.01 from the dipolar fields between the atoms (without a sample's shape). Half the change in each element's spin–orbit energy is Ni +0.11, Ir +0.65. That splits what two elements cause together equally between them, and would add up to the first part if second order were exact.", "Orbital moments are means over a site's atoms, projected on orthogonalised (Löwdin) atomic orbitals, in second variation, and positive where parallel to the atom's spin.", "The dipolar part is summed over the spin density of the run without spin–orbit coupling. It leaves out each atom's field on itself, taking an atom to be all the points that lie nearest to it.", "In its projected form, r²SCAN sees the spin density only along the direction that is being tested, so a tilt of the spins away from that direction has no exchange field.", "The finest k-mesh has 15,552 points. The directions' energies are summed on it by tetrahedra, which have no smearing but converge more slowly with the k-mesh. The density, the spin and orbital moments and the elements' shares have a Gaussian smearing of 0.1 eV. The PAW data and the cutoff, of 627 eV, are the defaults of the DFT code.", "The remaining notes are on the crystal's structure and ground state.", "Another structure of this formula, one from Alexandria in space group Immm, lies 36 meV per atom below the crystal.", "The magnetic order is undecided, since the lowest states are too close to rank with confidence."]}, "run_times": {"this_property": ["r²SCAN single point (6 atoms, 576 k-points, spin-polarised): 10 s on 4 vCPUs (Intel Xeon).", "NumPy and SciPy, dipolar sum over the spin density: 1 s on 4 vCPUs (Intel Xeon).", "r²SCAN single point with force-theorem magnetic anisotropy, continued from the converged state, 2 runs (6 atoms, 576 k-points, spin-polarised): 3.0 min (4,608-point k-mesh for the non-self-consistent bands) and 7.8 min (15,552-point k-mesh for the non-self-consistent bands) on 4 vCPUs (Intel Xeon).", "Together these used 44 vCPU-minutes."]}}